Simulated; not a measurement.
{"formula": "MnRh", "space_group": "Pm-3m", "property": "vacancy", "of": {"defect": "Rh vacancy", "charge": 0}, "method": {"name": "r²SCAN supercell, relaxed in a fixed cell", "program": "dft", "known_error": "In 25 pure metals the vacancy's energy was 0.3 eV from the measured one on average and up to 1.1 eV off; no alloy or metallic compound was checked, and of magnetic compounds only two oxides, whose O vacancies were 0.3 and 0.9 eV too high."}, "notes": ["It is in an antiferromagnetic supercell of 56 atoms that repeats every 9.6 Å.", "In the compound the chemical potential of Rh is at most its element's, and wherever it is lower, the vacancy costs less by as much.", "The remaining notes are on the crystal's structure and ground state.", "r²SCAN can give a metal moments that are too large, or that the real one lacks, and can choose the wrong order.", "r²SCAN's large moments on Mn made several metals' volumes over 5% too large in our tests."], "caution": "The crystal's structure or ground state is in some doubt; see the notes after the results.", "values": {"formation_energy_with_its_atom_put_in_its_element_eV": 1.27, "the_same_with_no_atom_moved_eV": 1.6, "element_as": "fcc Rh (space group Fm-3m)", "change_of_net_moment_muB": 0.4}, "structure": {"cell": {"a": 3.034}, "sites": [["Mn", "1a", 0, 0, 0], ["Rh", "1b", 0.5, 0.5, 0.5]], "relaxed_in": "r²SCAN", "starting_structure": "a measured one from the Crystallography Open Database"}, "ground_state": {"method": "r²SCAN", "program": "dft", "energy_above_hull_meV_per_atom": 0, "magnetic_order": "antiferromagnetic", "kind_of_order_is_decided_in_this_method": false}, "notes_on_the_results": {"notes": ["A magnetic order or a slight distortion makes its Rh atoms unlike, and this is the cheapest that was calculated.", "Relaxing moves the nearest atoms: 8 Mn by 0.12 Å inwards on average; 6 Rh by 0.06 Å outwards.", "A learned potential (PET-OMat) gave DFT its first guesses, and found no other low minimum by pushing the atoms around this vacancy. Also relaxed: another Rh, 0.24 eV higher (its largest move is Mn's 0.12 Å). That comparison is only on the relaxation's coarser k-points.", "The remaining notes are on the crystal's structure and ground state.", "The magnetic order is undecided, since the lowest states are too close to rank with confidence."]}, "run_times": {"this_property": ["The learned potential PET-OMat, relaxations of a supercell with a vacancy (55 atoms, 2 defect positions): 29 s on 16 vCPUs (AMD EPYC).", "r²SCAN relaxation in a fixed cell, 3 runs (3×3×3 k-mesh, spin-polarised, 4 steps): from 47 s to 84 s (both of those: 55 atoms) on 16 vCPUs (AMD EPYC), summing to 3.0 min.", "r²SCAN single point (8 atoms, 1,225 k-points, spin-polarised): 6 s on one H100 GPU.", "r²SCAN single point (8 atoms, 189 k-points, spin-polarised): 22 s on 4 vCPUs (AMD EPYC 9R45).", "r²SCAN single point, 3 runs (55 atoms, spin-polarised): from 41 s (3×3×3 k-mesh) to 2.5 min (175 k-points) on 16 vCPUs (AMD EPYC), summing to 4.1 min.", "Together these used 2.1 vCPU-hours and 6 s of an H100.", "Its runs, timed or not, include those on the perfect crystal, but not any shared ones behind its element's energy."]}}